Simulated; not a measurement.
{"formula": "C16H24CaN6O10S4", "space_group": "P-1", "property": "band gap", "method": {"name": "HSE06, without phonons or spin–orbit coupling, but for the values that name the coupling", "program": "dft", "known_error": ""}, "notes": ["HSE06's band edges were sought on its k-mesh, at points where the ground state's bands lie at or near their edges, and where its own levels pointed to a narrower gap. So a place that symmetry doesn't fix is usually taken from those bands, and is only rough.", "Coordinates of k are in the reciprocal axes of the conventional cell."], "values": {"band_gap_eV": 3.59, "gap_type": "direct", "valence_top_at": "near k = (0.08, 0.31, 0.42)", "conduction_bottom_at": "near k = (0.08, 0.31, 0.42)", "least_direct_gap_eV": 3.59, "band_gap_with_spin_orbit_eV": 3.59}, "structure": {"cell": {"a": 6.662, "b": 9.652, "c": 10.758, "alpha": 64.03, "beta": 86.61, "gamma": 83.13}, "sites": [["Ca", "1a", 0, 0, 0], ["C", "2i", 0.0468, 0.3665, 0.4234], ["C", "2i", 0.0913, 0.2451, 0.5529], ["C", "2i", 0.0907, 0.3439, 0.3056], ["C", "2i", 0.1774, 0.1023, 0.5638], ["C", "2i", 0.1789, 0.2014, 0.3162], ["C", "2i", 0.2227, 0.0765, 0.4463], ["C", "2i", 0.3112, 0.9246, 0.4612], ["C", "2i", 0.432, 0.547, 0.7098], ["O", "2i", 0.0992, 0.7363, 0.0985], ["O", "2i", 0.1348, 0.0565, 0.1665], ["O", "2i", 0.1638, 0.3343, 0.0474], ["O", "2i", 0.3024, 0.0638, 0.8854], ["O", "2i", 0.4589, 0.1545, 0.1568], ["N", "2i", 0.3365, 0.8116, 0.5822], ["N", "2i", 0.3847, 0.5652, 0.8236], ["N", "2i", 0.4174, 0.6738, 0.5874], ["H", "2i", -0.0242, 0.4781, 0.4128], ["H", "2i", 0.04, 0.6796, 0.0565], ["H", "2i", 0.0579, 0.2603, 0.6464], ["H", "2i", 0.0555, 0.4359, 0.2042], ["H", "2i", 0.2108, 0.0078, 0.6646], ["H", "2i", 0.2226, 0.6792, 0.1488], ["H", "2i", 0.3571, 0.1636, 0.8482], ["H", "2i", 0.3446, 0.6739, 0.8146], ["H", "2i", 0.3539, 0.9088, 0.3684], ["H", "2i", 0.4064, 0.9898, 0.8732], ["H", "2i", 0.3574, 0.4718, 0.9128], ["H", "2i", 0.4532, 0.6582, 0.4998], ["S", "2i", 0.239, 0.1857, 0.1597], ["S", "2i", 0.4844, 0.6276, 0.2884]], "relaxed_in": "r²SCAN+rVV10", "starting_structure": "a measured one from the Crystallography Open Database"}, "ground_state": {"method": "r²SCAN+rVV10", "program": "dft", "energy_above_hull_meV_per_atom": 191, "band_gap_eV": 2.83, "magnetic_order": "none"}, "notes_on_the_results": {"notes": ["The valence bands are as high at a point near k = (−0.04, 0.18, 0.01), to within 0.01 eV.", "The conduction bands are as low at the zone-boundary point k = (0, 0.5, 0.5), to within 0.01 eV.", "Spin–orbit coupling doesn't change the gap in r²SCAN on this structure, and so is taken not to change HSE06's.", "The remaining notes are on the crystal's structure and ground state.", "Its volume ends 5% smaller than in the measured structure from which it began. The calculation leaves out thermal and zero-point expansion."]}, "run_times": {"this_property": ["HSE06 single point with band energies (61 atoms, 18 k-points, bands at 9 k-points): 36 s on 32 vCPUs (AMD EPYC).", "r²SCAN single point, 2 runs (61 atoms): 21 s (24 k-points) and 50 s (72 k-points) on 16 vCPUs (Intel Xeon).", "r²SCAN single point with band energies, 2 runs (61 atoms, 24 k-points): 44 s (bands at 31 k-points) and 58 s (bands at 80 k-points) on 16 vCPUs (Intel Xeon).", "r²SCAN+SOC single point with band energies (61 atoms, 24 k-points, with a search for the band edges over many further k-points): 43 s on 16 vCPUs (Intel Xeon).", "Together these used 77 vCPU-minutes.", "Of these, the runs added for a study of the band edges with spin–orbit coupling (methods run: r²SCAN, r²SCAN+SOC) used 58 vCPU-minutes.", "A calculation may also rest on runs that weren't added for it."]}}